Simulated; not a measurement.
{"formula": "La4As3F", "space_group": "Cmmm", "property": "orbital make-up of the electronic states", "method": {"name": "r²SCAN+rVV10, with Löwdin's projections of the states", "program": "our DFT code", "known_error": "In our tests on 61 crystals, our DFT code and VASP agreed within 0.05 eV on a centre and 1 point on a share nine times in ten, but another choice of orbitals often changes a share by 10 to 60% of itself, and typically moves a centre by 0.1 eV, or by 0.3 for an early metal's d and 0.7 for a metal's p."}, "notes": ["Our DFT code projects the states on free atoms' orbitals, made orthogonal by Löwdin's method, and our own script averages over energy, so counts and shares are approximate.", "A shell's centre is the mean energy of the middle 80% of its filled states, over all its element's atoms, and its marks are the means around their 10% and 90% points. Its count includes its share of the bonds, so a formally empty shell has one too.", "What a shell has below the lowest energy that is counted, as in the 2s bands of N, O and F, is left out, so its count can be short.", "Energies are from the Fermi level, and states are counted down to −12 eV, or −17 for As 4s. A shell may have gaps between its marks, so its centre is a mean and needn't be a level. Weight in a distant band can pull a mark far out, and the centre too.", "Densities of states are of both spins, and are converged to about 5%, except beside narrow peaks and in dips. Those at the Fermi level are averaged over about 0.1 eV, so beside a steep edge they take in its tail.", "The rest of the states lies in shells that aren't named, such as most elements' outer s, or in no orbital, as between the atoms. Most metals' empty p shells aren't projected on, so their neighbours' counts and shares take in part of that weight.", "The d shell of La is wide enough to take in part of the neighbours' states, so its weight in the filled states and at the Fermi level can be too high.", "The f shell of La is empty in the free atom, so its count is mixed in from other states, and its weight in the filled states and at the Fermi level depends much on the projection."], "values": {"filled_shells": {"La 5d": {"electrons_per_atom": 2.0, "centre_eV": -2.69, "lower_mark_eV": -8.3, "upper_mark_eV": -0.3}, "La 4f": {"electrons_per_atom": 0.2, "centre_eV": -2.03, "lower_mark_eV": -5.6, "upper_mark_eV": -0.2}, "As 4s": {"electrons_per_atom": 1.4, "centre_eV": -10.51, "lower_mark_eV": -10.8, "upper_mark_eV": -10.1}, "As 4p": {"electrons_per_atom": 3.7, "centre_eV": -2.63, "lower_mark_eV": -3.6, "upper_mark_eV": -1.9}, "F 2p": {"electrons_per_atom": 5.6, "centre_eV": -7.02, "lower_mark_eV": -7.1, "upper_mark_eV": -7.0}}, "states_at_the_fermi_level_per_eV_per_atom": 0.41, "mean_states_per_eV_per_atom_in_ranges_from_the_fermi_level": {"−1.5 to 0 eV": 0.18, "−0.3 to 0 eV": 0.41, "0 to 0.3 eV": 0.43, "0 to 1.5 eV": 0.8}, "shares_at_the_fermi_level_percent": {"La 5d": 78, "La 4f": 10, "As 4p": 6, "F 2p": 1, "the rest": 4}, "states_at_the_fermi_level_per_eV_per_atom_of_its_element": {"La 5d": 0.64, "La 4f": 0.086, "As 4s": 0.002, "As 4p": 0.069, "F 2p": 0.037}}, "structure": {"cell": {"a": 8.465, "b": 11.946, "c": 4.277}, "sites": [["La", "4g", 0.2516, 0, 0], ["La", "4j", 0, 0.2467, 0.5], ["As", "2c", 0.5, 0, 0.5], ["As", "4e", 0.25, 0.25, 0], ["F", "2d", 0, 0, 0.5]], "relaxed_in": "r²SCAN+rVV10", "starting_structure": "a calculated one from the Alexandria database"}, "ground_state": {"method": "r²SCAN+rVV10", "program": "our DFT code", "energy_above_hull_meV_per_atom": 92, "magnetic_order": "none"}, "notes_on_the_results": {"notes": ["Within 1.5 eV of the Fermi level the density of states, per eV and atom and averaged over about 0.1 eV, is highest (2.01) at the upper end of that range. Within 1.5 eV of the Fermi level it is lowest (0.020) at −1.15 eV."]}, "run_times": {"this_property": ["Our DFT code, r²SCAN+rVV10 single point with density of states (8 atoms, 200 k-points, 1,500-point k-mesh for the density of states): 34 s on 16 vCPUs (Intel Xeon)."]}}